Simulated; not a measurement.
{"film": "NiAl", "face": "NiAl(110)", "precursor": "Ni(EtCp)2", "co_reactants": ["Al(CH3)3", "H2"], "abbreviations": {"EtCpH": "1-ethylcyclopentadiene, C7H10", "EtCp": "ethylcyclopentadienyl, C7H9"}, "about": "A calculated cycle of thermal atomic layer deposition (ALD), in growth on one face of the film itself, so it says nothing of nucleation on another material. Its values are calculated, and use a measurement only where they say so. The precursor and the process may never have been tried, and volatility wasn't calculated. * marks an adsorbed species, (g) a gas and (s) a solid. Formulas show which atoms are joined, and no multiple bonds.", "caveat": "In rev-vdW-DF2's tests of this slab with Cl, CO and an adatom, a finer k-mesh than the energies' moved an energy of adsorption by up to 0.02 eV (1.2%), a wider cell (where the site was the same) by 0.01 eV (1.1%), and more held layers by 0.04 eV (2.9%), where the percentages are of those energies' mean size.", "series": ["Thermal ALD on NiAl(110) with Al(CH3)3 and then H2, in which the metal's precursor changes", "Thermal ALD on NiAl(110) from Ni(EtCp)2, in which the co-reactant changes", "Thermal ALD from Ni(EtCp)2 and Al(CH3)3 and then H2, in which the film or its face changes"], "conditions": "Ni(EtCp)2 at 10 Pa for 2 s, then Al(CH3)3 at 100 Pa for 10 s, then H2 at 100 Pa for 10 s, each followed by 5 s in vacuum. Single Al(CH3)3 units are in equilibrium with larger molecules, which are taken to land as such units with no barrier.", "method": {"slab": "The slab was cut from the crystal at rev-vdW-DF2's lattice (a = 2.881 Å), and is 6.2 Å thick, with its lowest 50% of atoms held and Al and Ni outermost. In rev-vdW-DF2 it had the lowest surface energy of 8 endings of 5 low-index faces that aren't polar, each in its smallest cell, at chemical potentials midway between those of the film's equilibria with its two neighbouring solids.", "dft": "Plane-wave PAW DFT in our DFT code. Each adsorbed fragment and each step was calculated alone on a slab about 11 to 14 Å wide. Learned potentials proposed poses and paths, and rev-vdW-DF2 gave the structures and the adsorbates' harmonic vibrations. r²SCAN+rVV10, optB88-vdW and RPBE are single points on those. optB88-vdW is close kin to rev-vdW-DF2, so their agreement shows little. RPBE has no dispersion, and can leave a molecule unbound on those structures, which acts as a false barrier to its landing, so its kinetics means little for bulky precursors.", "network": "The steps were listed by rule: the loss of each ligand, the scissions of small fragments, chosen transfers of H and of ligands, and the ways to volatile products. A step outside that list may be faster. A metal complex or silane that any of our cycles doses is taken only in the pose in which it lands, even where a step makes it on the face. Some have a form that is lower by 0.2 to about 2 eV, so such a step can be far too slow. A larger ligand breaks down only by the one or two routes that a rough search with the learned potential PET-MAD found easiest, and takes H in one order. That choice matters: for one Ru precursor, adding other cycles' carbon fragments cut the growth 7 to 600 times, and the precursor's own deposition thousands of times. The co-reactant by itself runs on all this cycle's steps, which depend on the precursor's ligands, so its own deposit, and whether growth counts as self-limited, can differ greatly between cycles on one face.", "rates": "Harmonic transition-state theory, on the adsorbates' own modes less a saddle's lowest, with those under 50 cm⁻¹ raised to that, and ideal gases with their full entropy. There's no tunnelling, and equivalent paths count once. Diffusion and a molecule's landing in its adsorbed state are assumed to have no barrier. An atom joins or leaves a solid, with no barrier, as a bare adatom. On a flat face a lone one usually lies well above the solid, so the last ligand may leave more easily at a real step or island. A metal atom can also do so with one of the face's O, as at a kink, and in a further run with one halogen. Either can give etching, which may or may not be real. Where DFT's layers of a compound film's own elements, or of Al or Zn, gather into islands, atoms also pass straight between those and the solids, which can speed etching as well as growth, though a step's values are a lone adatom's. Other atoms first have to leave theirs.", "simulation": "Our own mean-field rate equations, with 15 sites a nm² and nothing fitted to measurements, ran from the clean face for up to 100 cycles. Residues can go on building up for thousands, so even a growth that isn't marked as still changing may later fall, or stop. By-products never return, one with a metal, Si or B but no C or H leaves no faster than its vapour pressure in that functional allows (where it isn't also a reactant, and the calculated solids and 100 Pa of O2 can make it up; RPBE's is often many powers of ten above the others', and can give false etching), and the face keeps its structure. In a cycle, residues stay on top and block the face, and a solid that their chemical potentials favour is only noted. The precursor was also run by itself, on the steps that all its cycles on this face share, and once more with its metal's carbides, nitrides, oxides and phosphides free to grow and one atomic layer of the film within reach. Any carbon of its own can also become graphite, with no barrier, in a third such run, and in no other. In those three its own O, and its N except on a nitride, are crowded as its other fragments are. No other solid has a surface of its own, so the model can miss the growth of an oxide that ends a real window. The cycles ended sooner only where they repeated exactly, or were very slow to integrate. Any others are marked as still changing if their deposit varied by over 5% plus 0.005 atoms a nm² in the last 30, unless they swing. A swing's mean can depend on the time steps. The metal and each calculated compound of the film's two elements can grow, with no barrier to nucleation or to mixing, though a bare metal atom reaches a compound only through its pure solid, and one atomic layer of the earlier film can react in each cycle, or in the whole of a reactant's run by itself. Many windows rest on that depth. Bare foreign adatoms that are under 1e-20 a site name no solid, unless the face also holds islands of them, or bare carbon chains.", "crowding": "A fragment's binding weakens as in DFT's layers of it, or of one with the same two or more atoms other than H, and steeply beyond the densest, which a small cell can make too sharp for a large ligand. Any other, and NH3, is raised by the layer's spreading pressure times its van der Waals footprint, and if it's volatile by at most its binding. Any attraction in DFT's layers is left out, unless single atoms gather into islands. A gas with a calculated vapour pressure counts as volatile above 1e-4 Pa, a sharp switch that can itself start or stop the growth. Only this cycle's own layers lend their curves, so another cycle on this face may crowd the same fragment differently. A molecule that may lie on top of the layer takes almost no room, so one that evaporates slowly can pile up past a layer. A metal complex's saddle is raised as its reactants are, and any other by the mean of its two sides. There are no hydrogen bonds between unlike species, so NH3 and H2O are hindered too much. In 5678 of our rev-vdW-DF2 calculations of a fragment or a saddle in a layer of another, made after this rule was chosen, the mean rise was 0.52 eV, and 0.80 eV by this rule, whose mean error was 0.50 eV (77% of the rises' mean size). 40% of those layers were of O, CO, Cl or F, and 75% on pure metals. A full layer can jam, since a step's products need their whole size in it, which can give a false lack of growth. Growth can be very sensitive to those sizes: making one residue 7% smaller cut one cycle's a hundredfold, and giving fragments that differ only in H their own sizes, in place of one, moved some onsets by over 200 K, in several functionals alike. The model also assumes that H crowds only H, that bare metal atoms crowd only each other, that a co-reactant's own O, N, halogen, Si, B, Al or Zn species crowd only each other (but for O beside a halide or oxide precursor), and that all the rest crowd each other. In DFT's layers those groups do crowd each other. The assumption stands in for a real layer's defects and for reactions on top of it, so the groups' amounts can add up to more than a real face holds. One further run has a single group. Where a layer was calculated in two cells, and its lone fragment binds more strongly in the wider one than in the narrower, that gain is left out, as is any smaller repulsion."}, "checks_against_measurements": ["This model missed our pass mark against published processes (70% of each outcome right, and temperatures within 50 K, better than guessing their median and 75% in order). So did an earlier version, whose cases guided its changes. It ran at its own doses, on flat faces, and is fitted to no case, but wasn't built blind to any. Growth counted, self-limited or not, at any temperature that the paper tried, unless one foreign solid stayed favoured. The figures are rev-vdW-DF2's. Its new cases are too few for a pass. Of 6 processes that grew the metal, it grew it in 3, but all of those are just old cases with one more dose. In 6 that grew an oxide or a nitride, it grew no metal, but nothing else either. For 7 precursors, its temperatures of decomposition were a mean 219 K from the published ones (42% of the absolute temperature; +162 K with its sign), or 120 K (23%; +40 K) if their carbon can become graphite, against 85 K for guessing their median. Many of the published ones are only upper bounds, and one is disputed. On the old cases, which are no test of the changes, it grew the metal in 19 of the 24 that did (RPBE in 4, and rev-vdW-DF2 in 2 if every adsorbate crowds every other), and wrongly in 3 of the 11 that didn't. It was off by 78 K (16%; +58 K) in 18 lowest reported temperatures of growth, against 47 K for guessing, and by 267 K (50%; +255 K) in 8 of decomposition, or 126 K (24%; +37 K) with graphite, against 86 K. Temperatures outside 50 to 650 °C count as those ends, and without graphite 9 of the 15 precursors didn't decompose below 650 °C. Most of the processes that grew the metal burn the ligands of Ru, Rh or Ir, and none confirms the model's growth from a chloride, or of a silicide or an aluminide.", "Against the tabulated enthalpies of 26 whole reactions of 12 precursors (halides, carbonyls and RuO₄), for each molecule of precursor, the mean absolute error was 1.57 eV (47% of the mean size) in rev-vdW-DF2, 1.59 (47%) in r²SCAN+rVV10, 1.94 (57%) in optB88-vdW and 1.76 (52%) in RPBE. Every one was too far uphill in every method, so the methods' spread doesn't show this error. VASP repeated three of them in all but RPBE, and was a further 0.05 to 0.36 eV uphill (2% to 13% of the error). In rev-vdW-DF2, 93 differences between them of over 0.3 eV (5.1 on average) were 15% off, and 95% had the right sign. So rev-vdW-DF2 missed our pass mark (0.5 eV and 15%). For 3 that burn two precursors' ligands, the mean absolute error was 5.53 eV (8.9% of the mean size) in rev-vdW-DF2, 4.46 (7.1%) in r²SCAN+rVV10, 5.67 (9.1%) in optB88-vdW and 4.88 (7.8%) in RPBE. So rev-vdW-DF2 missed our pass mark (the same).", "Against 15 barriers of small molecules on Ru, Rh, Ir and NiAl, derived from measurements (three are those of functionals that match molecular beams, one of them RPBE), the mean absolute error was 0.41 eV (46% of the mean size) in rev-vdW-DF2, 0.50 (55%) in r²SCAN+rVV10, 0.35 (39%) in optB88-vdW and 0.16 (18%) in RPBE. On average rev-vdW-DF2 put the 7 from the gas 0.56 eV (77%) too low, the 5 splittings on the surface 0.29 eV (31%) too low and the 3 recombinations 0.28 eV (22%) too high. In rev-vdW-DF2, 29 differences between them of over 0.2 eV (0.87 on average) were 58% off, and 86% had the right sign. So rev-vdW-DF2 missed our pass mark (0.2 eV and 25%, with differences under 50% off and 85% right in sign). RPBE met it. Trends between faces are barely tested. No measured case had a halogen, a precursor or a large ligand, or was on Mo or a silicide.", "Against 9 binding energies of H, O and small molecules on Ru, Rh and Ir, derived from measurements, the mean absolute error was 0.33 eV (29% of the mean size) in rev-vdW-DF2, 0.49 (43%) in r²SCAN+rVV10, 0.33 (29%) in optB88-vdW and 0.29 (25%) in RPBE. In rev-vdW-DF2, all of them were too strong. RPBE's error is mostly that of NH₃ and two alkanes, which it binds too weakly or not at all. In rev-vdW-DF2, 7 differences between them of over 0.2 eV (0.61 on average) were 25% off, and 100% had the right sign. So rev-vdW-DF2 missed our pass mark (0.2 eV and 25%, with differences under 50% off and 85% right in sign). Trends between faces are barely tested. No measured case had a halogen, a precursor or a large ligand, or was on Mo or a compound."], "this_network": {"fragments": 64, "steps": {"with a saddle": 80, "with no saddle on their lowest proposed path": 4, "with an estimated top": 2}, "layers": 10}, "how_steps_are_given": "Each functional's list is the reaction energy and the barrier (electronic, in eV), and log10 of the rate constant per second at 200, 300 and 400 °C. All are for the bare face, and count from reactants that lie apart, so crowding changes them. A rate is the constant times each reactant's coverage, and a landing's is for one site at its dose's pressure. The bonds and the prefactor are rev-vdW-DF2's, and the prefactor goes with the electronic barrier at 300 °C. The lists of fastest steps rank only scissions, chosen transfers and desorption, and not additions or most other reverse steps, which may be faster.", "cycle": {"simulation": "rev-vdW-DF2's at 225 °C", "outcome": "unlimited growth, off the film's composition, with solid C favoured", "its last cycle's balance for each Ni atom, to two figures, without traces but with side reactions, which an endless supply of gas can make huge": "Ni(EtCp)2(g) + 3.7 Al(CH3)3(g) → 0.38 Ni2Al3(s) + 0.012 Ni3Al4(s) + 0.21 NiAl3(s) + 1.9 AlH(CH3)2(g) + 2.4 cyclo[C(CHCH3)CHCHCHCH](g) + 2 C2H4(g) + 4.7 H2(g) + 0.27 CH4(g)", "route": "One closed route along that cycle's net flows, for one unit of Ni2Al3. Others run beside it, so its net reaction needn't be the balance. On balance this route takes up no H2.", "net": {"reaction": "2 Ni(EtCp)2(g) + 3 Al(CH3)3(g) → Ni2Al3(s) + 4 cyclo[C(CHCH3)CHCHCHCH](g) + 9/2 C2H4(g) + 13/2 H2(g)", "electronic energy, and free energy at 200, 300 and 400 °C with each gas at 1 bar, in eV": {"rev-vdW-DF2": [4.31, -2.48, -3.63, -4.78], "r²SCAN+rVV10": [6.21, -0.58, -1.73, -2.88], "optB88-vdW": [4.47, -2.32, -3.47, -4.62], "RPBE": [3.74, -3.06, -4.2, -5.35]}, "agreement": "The functionals agree on the sign at 300 °C, where they differ by up to 2.47 eV, or 76% of its mean size.", "by_other_methods": {"about": "Enthalpy at 298 K, partly from measurement. The gases and the solid's free atoms are in each method, in Gaussians, with rev-vdW-DF2's vibrations. The atoms condense by their elements' measured enthalpies of sublimation (CRC Handbook, 2000), and a compound forms from its elements in rev-vdW-DF2. It has no spin–orbit coupling, whose lowering of a heavy atom would put deposition further downhill. No rate or simulation uses it. Against the tabulated enthalpies of 12 reductions of gaseous halides and oxides by H₂, the mean absolute error was 0.46 eV (20% of the mean size) in ωB97M-V, 0.55 (23%) in ωB97M(2) and 0.35 (15%) in CCSD(T). So ωB97M-V missed our pass mark (0.5 eV and 15%). On the 26 reactions by which the slabs' methods were checked, the mean absolute error was 0.72 eV (21% of the mean size) in ωB97M-V, 0.85 (25%) in ωB97M(2) and 0.32 (9.4%) in CCSD(T). On the 3 that burn ligands, the mean absolute error was 1.68 eV (2.7% of the mean size) in ωB97M-V, 1.68 (2.7%) in ωB97M(2) and 0.32 (2.1%) in CCSD(T) (on the 1 that gave a value). No scored case had Rh or Ir. The double hybrid ωB97M(2) can break down on Ni and Co complexes: it gives 4.0 eV for Ni(CO)4 → Ni + 4 CO, over twice CCSD(T)'s 1.9. No scored case had Co.", "enthalpy_at_25_°C_eV": {"ωB97M-V": 4.85, "ωB97M(2)": 6.54}}}, "doses": [{"dose": "Ni(EtCp)2", "sum": "2 Ni(EtCp)2(g) → 2 Ni(EtCp)* + 2 cyclo[C(CHCH3)CHCHCHCH](g) + H2(g)", "steps": [{"step": "Ni(EtCp)2(g) → Ni(EtCp)2*", "times": "2", "rev-vdW-DF2": [-1.04, 0.0, 3.7, 3.7, 3.6], "r²SCAN+rVV10": [-1.03, 0.0, 3.7, 3.7, 3.6], "optB88-vdW": [-1.14, 0.0, 3.7, 3.7, 3.6], "RPBE": [0.18, 0.18, -4.7, -4.2, -3.8]}, {"step": "Ni(EtCp)2* → Ni(EtCp)* + (EtCp)*", "times": "2", "rev-vdW-DF2": [-1.71, 0.75, 5.7, 6.9, 7.8], "r²SCAN+rVV10": [-1.71, 0.88, 4.4, 5.8, 6.9], "optB88-vdW": [-1.54, 0.78, 5.4, 6.7, 7.6], "RPBE": [-0.74, 1.16, 1.4, 3.3, 4.7], "bonds_at_the_saddle": "Ni–C 2.02 Å", "log10_prefactor": 13.6}, {"step": "(EtCp)* → cyclo[C(CHCH3)CHCHCHCH]* + H*", "times": "2", "rev-vdW-DF2": [0.2, 0.8, 5.9, 7.1, 8.0], "r²SCAN+rVV10": [0.15, 0.82, 5.8, 7.0, 7.9], "optB88-vdW": [0.2, 0.84, 5.5, 6.8, 7.7], "RPBE": [0.45, 0.95, 4.4, 5.9, 6.9], "bonds_at_the_saddle": "C–H 1.78 Å", "log10_prefactor": 14.2}, {"step": "cyclo[C(CHCH3)CHCHCHCH]* → cyclo[C(CHCH3)CHCHCHCH](g)", "times": "2", "rev-vdW-DF2": [1.34, 1.34, 4.6, 7.0, 8.7], "r²SCAN+rVV10": [1.61, 1.61, 1.7, 4.6, 6.7], "optB88-vdW": [1.26, 1.26, 5.5, 7.8, 9.3], "RPBE": [-0.28, 0.0, 13.0, 13.1, 13.1], "log10_prefactor": 18.8}, {"step": "2 H* → H2*", "note": "Its top is the highest of several saddles.", "rev-vdW-DF2": [0.57, 0.78, 5.4, 6.9, 7.9], "r²SCAN+rVV10": [0.86, 0.87, 4.4, 6.1, 7.3], "optB88-vdW": [0.44, 0.78, 5.5, 7.0, 8.0], "RPBE": [0.36, 0.74, 5.8, 7.3, 8.3], "bonds_at_the_saddle": "H–H 1.26 Å", "log10_prefactor": 13.8}, {"step": "H2* → H2(g)", "rev-vdW-DF2": [0.04, 0.04, 11.8, 11.7, 11.6], "r²SCAN+rVV10": [0.04, 0.04, 11.8, 11.7, 11.6], "optB88-vdW": [0.05, 0.05, 11.6, 11.6, 11.5], "RPBE": [-0.01, 0.0, 12.3, 12.1, 11.9], "log10_prefactor": 12.0}]}, {"dose": "Al(CH3)3", "sum": "2 Ni(EtCp)* + 3 Al(CH3)3(g) → Ni2Al3(s) + 2 cyclo[C(CHCH3)CHCHCHCH](g) + 29/2 H2(g) + 9/2 C2*", "steps": [{"step": "Ni(EtCp)* → Ni(cyclo[C(CHCH3)CHCHCHCH])* + H*", "times": "2", "rev-vdW-DF2": [0.62, 1.03, 3.7, 5.3, 6.5], "r²SCAN+rVV10": [0.63, 1.07, 3.3, 5.0, 6.2], "optB88-vdW": [0.64, 1.06, 3.3, 5.0, 6.2], "RPBE": [0.87, 1.18, 2.1, 3.9, 5.3], "bonds_at_the_saddle": "C–H 1.90 Å", "log10_prefactor": 14.4}, {"step": "Ni(cyclo[C(CHCH3)CHCHCHCH])* → Ni* + cyclo[C(CHCH3)CHCHCHCH]*", "times": "2", "note": "Its top is the highest of several saddles.", "rev-vdW-DF2": [1.04, 1.35, -1.0, 1.4, 3.2], "r²SCAN+rVV10": [1.09, 1.43, -1.9, 0.7, 2.6], "optB88-vdW": [1.11, 1.43, -1.8, 0.8, 2.6], "RPBE": [1.38, 1.69, -4.6, -1.5, 0.6], "bonds_at_the_saddle": "Ni–C 2.83 Å", "log10_prefactor": 13.3}, {"step": "cyclo[C(CHCH3)CHCHCHCH]* → cyclo[C(CHCH3)CHCHCHCH](g)", "times": "2", "values": "as above"}, {"step": "Al(CH3)3(g) → Al(CH3)3*", "times": "3", "rev-vdW-DF2": [-0.91, 0.0, 5.0, 4.9, 4.9], "r²SCAN+rVV10": [-1.08, 0.0, 5.0, 4.9, 4.9], "optB88-vdW": [-0.93, 0.0, 5.0, 4.9, 4.9], "RPBE": [0.05, 0.05, -0.9, -0.6, -0.3]}, {"step": "Al(CH3)3* → Al(CH3)2* + CH3*", "times": "3", "rev-vdW-DF2": [-0.11, 0.13, 11.9, 12.1, 12.2], "r²SCAN+rVV10": [-0.26, 0.06, 12.5, 12.6, 12.7], "optB88-vdW": [0.0, 0.21, 11.0, 11.4, 11.6], "RPBE": [-0.08, 0.19, 11.2, 11.6, 11.8], "bonds_at_the_saddle": "Al–C 2.90 Å", "log10_prefactor": 13.2}, {"step": "Al(CH3)2* → Al(CH3)* + CH3*", "times": "3", "rev-vdW-DF2": [0.25, 0.42, 7.2, 8.0, 8.5], "r²SCAN+rVV10": [0.08, 0.36, 7.8, 8.5, 8.9], "optB88-vdW": [0.37, 0.45, 6.8, 7.7, 8.2], "RPBE": [0.39, 0.56, 5.7, 6.7, 7.4], "bonds_at_the_saddle": "Al–C 3.01 Å", "log10_prefactor": 11.7}, {"step": "Al(CH3)* → Al* + CH3*", "times": "3", "rev-vdW-DF2": [1.26, 1.47, -3.4, -0.7, 1.2], "r²SCAN+rVV10": [1.33, 1.69, -5.6, -2.5, -0.4], "optB88-vdW": [1.33, 1.47, -3.3, -0.6, 1.3], "RPBE": [1.63, 1.81, -6.9, -3.6, -1.3], "bonds_at_the_saddle": "Al–C 3.02 Å", "log10_prefactor": 12.3}, {"step": "CH3* → CH2* + H*", "times": "9", "rev-vdW-DF2": [0.4, 0.87, 5.1, 6.5, 7.5], "r²SCAN+rVV10": [0.36, 0.89, 5.0, 6.4, 7.5], "optB88-vdW": [0.43, 0.92, 4.6, 6.1, 7.2], "RPBE": [0.53, 0.96, 4.2, 5.8, 6.9], "bonds_at_the_saddle": "C–H 1.88 Å", "log10_prefactor": 14.2}, {"step": "CH2* → CH* + H*", "times": "9", "rev-vdW-DF2": [-0.35, 0.29, 10.6, 11.1, 11.4], "r²SCAN+rVV10": [-0.42, 0.27, 10.8, 11.2, 11.5], "optB88-vdW": [-0.31, 0.34, 10.1, 10.6, 11.0], "RPBE": [-0.32, 0.3, 10.5, 11.0, 11.3], "bonds_at_the_saddle": "C–H 1.61 Å", "log10_prefactor": 13.6}, {"step": "2 CH* → C2H2*", "times": "9/2", "rev-vdW-DF2": [-0.52, 0.97, 2.6, 4.4, 5.7], "r²SCAN+rVV10": [-0.52, 1.05, 1.7, 3.7, 5.1], "optB88-vdW": [-0.5, 0.96, 2.7, 4.5, 5.8], "RPBE": [-0.55, 0.98, 2.5, 4.3, 5.6], "bonds_at_the_saddle": "C–C 2.20 Å", "log10_prefactor": 13.0}, {"step": "C2H2* → CHC* + H*", "times": "9/2", "rev-vdW-DF2": [0.48, 1.43, -0.3, 2.1, 3.8], "r²SCAN+rVV10": [0.38, 1.49, -1.0, 1.5, 3.3], "optB88-vdW": [0.51, 1.46, -0.7, 1.8, 3.6], "RPBE": [0.63, 1.56, -1.7, 1.0, 2.9], "bonds_at_the_saddle": "C–H 1.53 Å", "log10_prefactor": 14.7}, {"step": "CHC* → C2* + H*", "times": "9/2", "rev-vdW-DF2": [0.31, 1.29, 0.7, 2.9, 4.4], "r²SCAN+rVV10": [0.23, 1.29, 0.6, 2.8, 4.4], "optB88-vdW": [0.3, 1.3, 0.5, 2.7, 4.3], "RPBE": [0.36, 1.33, 0.2, 2.5, 4.1], "bonds_at_the_saddle": "C–H 1.44 Å", "log10_prefactor": 14.2}, {"step": "2 H* → H2*", "times": "29/2", "values": "as above"}, {"step": "H2* → H2(g)", "times": "29/2", "values": "as above"}, {"step": "Ni* → Ni(s)", "times": "2", "reaction_energy_eV": {"rev-vdW-DF2": -0.96, "r²SCAN+rVV10": -1.2, "optB88-vdW": -0.92, "RPBE": -0.87}}, {"step": "1/3 Ni(s) + Al* → 1/3 NiAl3(s)", "times": "6", "reaction_energy_eV": {"rev-vdW-DF2": -0.74, "r²SCAN+rVV10": -0.82, "optB88-vdW": -0.7, "RPBE": -0.86}}, {"step": "2/3 NiAl3(s) → 1/3 Ni2Al3(s) + Al*", "times": "3", "reaction_energy_eV": {"rev-vdW-DF2": 0.25, "r²SCAN+rVV10": 0.31, "optB88-vdW": 0.19, "RPBE": 0.4}}]}, {"dose": "H2", "sum": "9 H2(g) + 9/2 C2* → 9/2 C2H4(g)", "steps": [{"step": "H2(g) → H2*", "times": "9", "rev-vdW-DF2": [-0.04, 0.0, 5.8, 5.7, 5.7], "r²SCAN+rVV10": [-0.04, 0.0, 5.8, 5.7, 5.7], "optB88-vdW": [-0.05, 0.0, 5.8, 5.7, 5.7], "RPBE": [0.01, 0.01, 5.8, 5.7, 5.7]}, {"step": "H2* → 2 H*", "times": "9", "note": "Its top is the highest of several saddles.", "rev-vdW-DF2": [-0.57, 0.21, 8.8, 9.0, 9.2], "r²SCAN+rVV10": [-0.86, 0.01, 10.9, 10.8, 10.7], "optB88-vdW": [-0.44, 0.33, 7.5, 8.0, 8.3], "RPBE": [-0.36, 0.38, 6.9, 7.5, 7.9], "bonds_at_the_saddle": "H–H 1.26 Å", "log10_prefactor": 10.9}, {"step": "C2* + H* → CHC*", "times": "9/2", "rev-vdW-DF2": [-0.31, 0.98, 2.7, 4.6, 5.8], "r²SCAN+rVV10": [-0.23, 1.06, 1.9, 3.9, 5.2], "optB88-vdW": [-0.3, 1.0, 2.6, 4.4, 5.7], "RPBE": [-0.36, 0.97, 2.9, 4.7, 6.0], "bonds_at_the_saddle": "C–H 1.44 Å", "log10_prefactor": 13.2}, {"step": "CHC* + H* → CH2C*", "times": "9/2", "rev-vdW-DF2": [-0.18, 0.72, 5.2, 6.6, 7.5], "r²SCAN+rVV10": [-0.01, 0.81, 4.2, 5.7, 6.8], "optB88-vdW": [-0.21, 0.72, 5.2, 6.5, 7.5], "RPBE": [-0.39, 0.72, 5.2, 6.5, 7.5], "bonds_at_the_saddle": "C–H 1.54 Å", "log10_prefactor": 12.9}, {"step": "CH2C* + H* → CH2CH*", "times": "9/2", "rev-vdW-DF2": [0.03, 0.54, 7.0, 8.0, 8.8], "r²SCAN+rVV10": [0.11, 0.61, 6.2, 7.4, 8.3], "optB88-vdW": [-0.03, 0.52, 7.1, 8.2, 8.9], "RPBE": [0.03, 0.58, 6.6, 7.7, 8.5], "bonds_at_the_saddle": "C–H 1.77 Å", "log10_prefactor": 12.8}, {"step": "CH2CH* + H* → C2H4*", "times": "9/2", "rev-vdW-DF2": [-0.21, 0.69, 5.7, 7.0, 7.9], "r²SCAN+rVV10": [-0.06, 0.75, 5.1, 6.5, 7.5], "optB88-vdW": [-0.27, 0.74, 5.1, 6.5, 7.5], "RPBE": [-0.46, 0.63, 6.3, 7.5, 8.4], "bonds_at_the_saddle": "C–H 1.80 Å", "log10_prefactor": 13.1}, {"step": "C2H4* → C2H4(g)", "times": "9/2", "rev-vdW-DF2": [0.49, 0.49, 11.4, 12.1, 12.6], "r²SCAN+rVV10": [0.65, 0.65, 9.7, 10.7, 11.4], "optB88-vdW": [0.44, 0.44, 12.0, 12.6, 13.0], "RPBE": [-0.11, 0.0, 13.0, 13.1, 13.1], "log10_prefactor": 16.5}]}]}, "competing_reactions": {"fastest_steps_of_each_reactant_and_ligand": {"Ni(EtCp)2*": [{"step": "Ni(EtCp)2* → Ni(EtCp)2(g)", "rev-vdW-DF2": [1.04, 1.04, 8.6, 10.3, 11.5], "r²SCAN+rVV10": [1.03, 1.03, 8.7, 10.4, 11.6], "optB88-vdW": [1.14, 1.14, 7.5, 9.4, 10.7], "RPBE": [-0.18, 0.0, 13.0, 13.1, 13.1], "log10_prefactor": 19.4}, {"step": "Ni(EtCp)2* → Ni(EtCp)* + (EtCp)*", "values": "as above"}, {"step": "Ni(EtCp)2* → Ni(cyclo[C(CHCH3)CHCHCHCH])(EtCp)* + H*", "rev-vdW-DF2": [-0.38, 0.87, 4.8, 6.1, 7.0], "r²SCAN+rVV10": [-0.43, 1.11, 2.2, 4.0, 5.2], "optB88-vdW": [-0.17, 0.95, 3.9, 5.4, 6.4], "RPBE": [1.04, 1.22, 1.0, 3.0, 4.4], "bonds_at_the_saddle": "C–H 1.79 Å", "log10_prefactor": 13.7}], "Al(CH3)3*": [{"step": "Al(CH3)3* → Al(CH3)2* + CH3*", "values": "as above"}, {"step": "Al(CH3)3* → Al(CH3)3(g)", "rev-vdW-DF2": [0.91, 0.91, 8.6, 10.2, 11.2], "r²SCAN+rVV10": [1.08, 1.08, 6.8, 8.6, 9.9], "optB88-vdW": [0.93, 0.93, 8.4, 10.0, 11.0], "RPBE": [-0.05, 0.0, 13.0, 13.1, 13.1], "log10_prefactor": 18.2}], "H2*": [{"step": "H2* → H2(g)", "values": "as above"}, {"step": "H2* → 2 H*", "values": "as above"}], "(EtCp)*": [{"step": "(EtCp)* → cyclo[C(CHCH3)CHCHCHCH]* + H*", "values": "as above"}], "CH3*": [{"step": "CH3* → CH2* + H*", "values": "as above"}, {"step": "CH3* → CH3(g)", "rev-vdW-DF2": [1.69, 1.69, -0.5, 2.4, 4.4], "r²SCAN+rVV10": [1.69, 1.69, -0.6, 2.4, 4.4], "optB88-vdW": [1.59, 1.59, 0.5, 3.3, 5.2], "RPBE": [1.12, 1.12, 5.5, 7.4, 8.7], "log10_prefactor": 17.2}]}, "the_precursor_alone": {"about": "One dose and purge of the precursor on the clean face at 400 °C, in rev-vdW-DF2's simulation.", "gases_given_off_less_taken_up_per_nm2": {"cyclo[C(CHCH3)CHCHCHCH](g)": 50, "H2(g)": 26, "Ni(EtCp)2(g)": -25, "EtCpH(g)": 0.0077}, "left_on_each_nm2": {"Ni*": 1.7, "C2*": 0.15, "C*": 0.11, "CCCHCHCC*": 0.056}, "one_of_its_routes": "Ni(EtCp)2(g) → Ni(s) + 2 cyclo[C(CHCH3)CHCHCHCH](g) + H2(g)", "steps": [{"step": "Ni(EtCp)2(g) → Ni(EtCp)2*", "values": "as above"}, {"step": "Ni(EtCp)2* → Ni(EtCp)* + (EtCp)*", "values": "as above"}, {"step": "Ni(EtCp)* → Ni(cyclo[C(CHCH3)CHCHCHCH])* + H*", "values": "as above"}, {"step": "Ni(cyclo[C(CHCH3)CHCHCHCH])* → Ni* + cyclo[C(CHCH3)CHCHCHCH]*", "values": "as above"}, {"step": "(EtCp)* → cyclo[C(CHCH3)CHCHCHCH]* + H*", "values": "as above"}, {"step": "cyclo[C(CHCH3)CHCHCHCH]* → cyclo[C(CHCH3)CHCHCHCH](g)", "times": "2", "values": "as above"}, {"step": "2 H* → H2*", "values": "as above"}, {"step": "H2* → H2(g)", "values": "as above"}, {"step": "Ni* → Ni(s)", "values": "as above"}]}, "by_thermodynamics": {"about": "Each reactant's most favourable overall reaction by itself or with the film, whatever its rate, among the calculated solids and this network's gases, by rev-vdW-DF2's free energy at 300 °C.", "Ni(EtCp)2": {"reaction": "3/2 NiAl(s) + Ni(EtCp)2(g) → 1/2 Ni5Al3(s) + 19/2 C(s) + 9/2 CH4(g)", "electronic energy, and free energy at 200, 300 and 400 °C with each gas at 1 bar, in eV": {"rev-vdW-DF2": [-6.07, -8.1, -8.47, -8.82], "r²SCAN+rVV10": [-5.8, -7.83, -8.2, -8.55], "optB88-vdW": [-6.22, -8.25, -8.62, -8.97], "RPBE": [-5.11, -7.14, -7.51, -7.86]}, "agreement": "The functionals agree on the sign at 300 °C, where they differ by up to 1.11 eV, or 14% of its mean size."}, "Al(CH3)3": {"reaction": "2 NiAl(s) + Al(CH3)3(g) → Ni2Al3(s) + 3/4 C(s) + 9/4 CH4(g)", "electronic energy, and free energy at 200, 300 and 400 °C with each gas at 1 bar, in eV": {"rev-vdW-DF2": [-1.76, -2.04, -2.1, -2.16], "r²SCAN+rVV10": [-1.78, -2.06, -2.12, -2.18], "optB88-vdW": [-1.71, -1.98, -2.04, -2.1], "RPBE": [-1.58, -1.86, -1.92, -1.98]}, "agreement": "The functionals agree on the sign at 300 °C, where they differ by up to 0.20 eV, or 10% of its mean size."}, "H2": "none"}, "decomposition_in_the_gas": {"method": "Single points in Gaussian bases in our DFT code, on PBE0-D3(BJ) structures, for the single steps that a search with the learned potential OrbMol-v2 found likeliest. Saddles have transition-state theory's rates, and bonds that break without one a ceiling, from rejoining at every collision. The rates are for 10 Pa of the vapour in 100 Pa of N2, and are forward ones alone, so less is lost where the products rejoin. Surfaces, chains and routes of several steps aren't counted, and can be far faster. Against 5 measured rates of silanes' and aluminium alkyls' eliminations at high pressure, the rates were off by a mean factor of 18.1 in ωB97M-V, 19.8 in PBE0-D3(BJ) and 86.0 in r²SCAN-D4. As free-energy barriers, in ωB97M-V, 8 differences between them of over 0.2 eV (0.68 on average) were 29% off, and 100% had the right sign. So ωB97M-V missed our pass mark (tenfold, with differences under 50% off and 85% right in sign). No transition metal's rate was checked, nor the slowing at low pressure. These rates aren't in the simulation.", "Ni(EtCp)2": {"fastest_at_400_°C": "Ni(EtCp)2 → NiH(EtCp) + cyclo[C(CHCH3)CHCHCHCH]", "log10 of a ceiling on the calculated channels' forward rate per second at 200, 300 and 400 °C": {"ωB97M-V": [-12.8, -8.1, -4.6], "PBE0-D3(BJ)": [-11.4, -7.0, -3.7], "r²SCAN-D4": [-8.5, -4.0, -0.8], "ωB97M(2)": [-11.2, -6.0, -2.4]}}, "Al(CH3)3": {"fastest_at_400_°C": "Al(CH3)3 → Al(CH3)2 + CH3", "log10 of a ceiling on the calculated channels' forward rate per second at 200, 300 and 400 °C": {"ωB97M-V": [-21.6, -14.8, -9.9], "PBE0-D3(BJ)": [-18.9, -12.6, -8.1], "r²SCAN-D4": [-17.6, -11.4, -7.1], "ωB97M(2)": [-21.1, -14.3, -9.6], "CCSD(T)": [-20.3, -13.7, -9.0]}}, "H2": {"fastest_at_400_°C": "H2 → 2 H", "log10 of a ceiling on the calculated channels' forward rate per second at 200, 300 and 400 °C": {"ωB97M-V": [-39.8, -31.6, -25.8], "PBE0-D3(BJ)": [-38.0, -30.1, -24.5], "r²SCAN-D4": [-39.4, -31.3, -25.6], "ωB97M(2)": [-39.8, -31.6, -25.8], "CCSD(T)": [-40.2, -31.9, -26.1]}}}}, "simulated_growth": {"about": "Simulated every 25 °C. Growth is the metal's atoms a nm² in the last cycle, and counts from 0.15. It's unlimited, as in chemical vapour deposition, if it's over 30 or if a dose of the precursor by itself still deposits over a quarter as much after 200 to 1,900 s of it, on the shared steps, which lack any traps or routes that this cycle's add. That deposit may then still be changing, by tenfold or more. What one reactant deposits otherwise is named at about that share, and etching is a net loss of the metal. Such rates assume an endless supply of gas. Self-limited growth needn't be saturated, since the cycle may clear the residues that stop a reactant by itself. A window is where growth is self-limited, the metal's share of the deposit is within 9 at.% of the film's, the precursor doesn't go on depositing with its residues, and no foreign solid is named. One is named only if it's favoured at the end of every dose (in unlimited growth, of the precursor's), among the elements and the incomplete set of compounds, nearly all binary, that were calculated. The face also has to hold over one atom a nm² of each of its foreign elements, even if only in whole ligands, so a solid may be favoured within a window too. Of several, the one that gains most for each of its atoms is named, though another may be more stable. Wherever growth passed those tests as self-limited, up to five cycles were also run with the precursor's dose 100 times as long, and likewise with that of any co-reactant with Al or Zn. The precursor's part of a deposit is its metal, and that co-reactant's is all the rest. Unless that part was then under 4.5 atoms a nm², or under 7.5 times the usual growth, whole runs followed with the dose 10 and 100 times as long, and one that swings gives its mean. A rise from one length to the next is steep if each usual dose's length adds over 0.15 atoms a nm², and over a quarter of the usual growth. Growth doesn't count as self-limited where that part passes 45 atoms a nm² (80 for the precursor on a metal, with a co-reactant of Si or B, or with one of Al or Zn where the precursor alone deposits under 0.15) with or after a steep rise, even if it then levels off. Where the hundredfold dose gave under 45, but over 13.5 and over 22.5 times the usual growth, a dose 1,000 times as long was run too, which counts only if its own rise is steep. All those runs start from the clean face, which a longer dose can poison sooner, so a rise can be missed. The amounts are given up to 400 °C, and not for the further runs. All four functionals put every checked deposition from a halide, a carbonyl or RuO4 too far uphill, by about half of its enthalpy's mean size, so a lack of growth, or etching, may be false even where they agree.", "doubt": "Any metal from the precursor by itself grows at this compound face's rates, though it would soon cover the face, so such growth may be false. The precursor's carbon has no sink in the model's main runs, so any that stays shuts the face, and limits the growth by assumption. A lack of deposition by the precursor alone, or a window's upper end, is therefore no sign that it's stable. In the other limit, if its carbon can also become graphite with no barrier, which may be too easy, the precursor alone first goes on depositing at 225 °C in rev-vdW-DF2. Only bare C atoms and chains become graphite, so any other fragments can jam the face, and delay that by over 100 K. ", "rev-vdW-DF2": {"outcomes": {"50 to 200 °C": "no growth of NiAl, with solid C favoured", "225 to 300 °C": "unlimited growth, off the film's composition, with solid C favoured", "325 °C": "the cycles deposit an excess of the co-reactant's metal, with solid C favoured", "350 °C": "the cycles deposit an excess of the co-reactant's metal, with solid Al4C3 favoured; the precursor by itself deposits more if its residues can form Ni3C (which is unstable to its elements at 300 °C, and so stands for an impure film)", "375 to 425 °C": "the cycles deposit an excess of the co-reactant's metal, with solid C favoured; the precursor by itself deposits more if its residues can form Ni3C (which is unstable to its elements at 300 °C, and so stands for an impure film)", "450 °C": "unlimited growth, off the film's composition, with solid C favoured; the precursor by itself deposits more if its residues can form Ni3C (which is unstable to its elements at 300 °C, and so stands for an impure film)", "475 to 500 °C": "growth, off the film's composition; a dose converts or removes nearly all of the main solid within reach, so the amounts may depend on that assumed depth; the deposit rises steeply with a longer dose of Ni(EtCp)2, to several layers; the precursor by itself deposits more if its residues can form Ni3C (which is unstable to its elements at 300 °C, and so stands for an impure film)", "525 to 550 °C": "growth, off the film's composition; the deposit rises steeply with a longer dose of Ni(EtCp)2, to several layers; the precursor by itself deposits more if its residues can form Ni3C (which is unstable to its elements at 300 °C, and so stands for an impure film)", "575 to 600 °C": "growth, off the film's composition; a dose converts or removes nearly all of the main solid within reach, so the amounts may depend on that assumed depth; the deposit rises steeply with a longer dose of Ni(EtCp)2, to several layers; the deposit rises steeply with a longer dose of Al(CH3)3, to several layers; the precursor by itself deposits more if its residues can form Ni3C (which is unstable to its elements at 300 °C, and so stands for an impure film)", "625 to 650 °C": "the cycles deposit an excess of the co-reactant's metal, off the film's composition; a dose converts or removes nearly all of the main solid within reach, so the amounts may depend on that assumed depth; the co-reactant by itself, from the clean face, goes on depositing its own metal; the precursor by itself deposits more if its residues can form Ni3C (which is unstable to its elements at 300 °C, and so stands for an impure film)"}, "°C": [100, 150, 200, 250, 300, 350, 400], "Ni in a cycle": [0, 0, 0.076, 1.3, 0.49, 0.022, 0.011], "Al in a cycle": [0, 0.022, 0.15, 2.5, 2.9, 1.2, 2.6], "Ni from the precursor alone, with no sink for its carbon": [0, 0, 0.068, 0.86, 0.36, 0.23, 0.13], "the same if its residues can form solids": [0, 0, 0.068, 0.86, 0.36, 1.4, 13], "Ni from the precursor alone, if its residues can form solids, and its carbon graphite, with no barrier": [0, 0, 0.068, 1.1, 1.1, 7.3, 21], "atoms from Al(CH3)3 alone, in one dose after a long exposure of the clean face": [0, 0, 0, 0, 0.02, 0.021, 0.064], "C left in broken ligands by its first dose": [0.25, 0.44, 0.8, 0.52, 0.2, 0.77, 0.74], "at_200_°C_where_the_cycles_give_no_growth": {"left_on_each_nm2": {"Al*": 13, "Al(CH3)*": 7.4, "CCHCHCC*": 1.6, "Ni(EtCp)*": 1.1}, "most_limiting_step": "Ni(cyclo[C(CHCH3)CHCHCHCH])* → Ni* + cyclo[C(CHCH3)CHCHCHCH]*, in the dose and purge of Al(CH3)3. Its barrier on the bare face is 1.35 eV. Made ten times faster both ways, it raises the growth a few cycles later from 0.076 to 0.27, the most of 45 tried that pile up no residue. Over the last 20 of 200 more cycles the mean growth is 0.25 with that haste, and 0.078 without. It makes a bare adatom, which real growth may not need."}}, "r²SCAN+rVV10": {"outcomes": {"50 to 150 °C": "no growth of NiAl, with solid C favoured", "175 to 275 °C": "no growth of NiAl, with solid Al4C3 favoured", "300 °C": "self-limited growth, off the film's composition, with solid Al4C3 favoured", "325 to 375 °C": "the cycles deposit an excess of the co-reactant's metal, with solid Al4C3 favoured", "400 to 475 °C": "the cycles deposit an excess of the co-reactant's metal, with solid C favoured", "500 °C": "the cycles deposit an excess of the co-reactant's metal, with solid C favoured; the precursor by itself deposits more if its residues can form Ni3C (which is unstable to its elements at 300 °C, and so stands for an impure film)", "525 °C": "growth, off the film's composition, with solid C favoured; the co-reactant by itself, from the clean face, goes on depositing its own metal; the precursor by itself deposits more if its residues can form Ni3C (which is unstable to its elements at 300 °C, and so stands for an impure film)", "550 to 575 °C": "growth, off the film's composition; the co-reactant by itself, from the clean face, goes on depositing its own metal; the precursor by itself deposits more if its residues can form Ni3C (which is unstable to its elements at 300 °C, and so stands for an impure film)", "600 to 650 °C": "the cycles deposit an excess of the co-reactant's metal, off the film's composition; the co-reactant by itself, from the clean face, goes on depositing its own metal; the precursor by itself deposits more if its residues can form Ni3C (which is unstable to its elements at 300 °C, and so stands for an impure film)"}, "°C": [100, 150, 200, 250, 300, 350, 400], "Ni in a cycle": [0, 0, 0.013, 0.14, 0.4, 0, 0], "Al in a cycle": [0, 0, 0.05, 0.37, 1.7, 2.6, 4.7], "Ni from the precursor alone, with no sink for its carbon": [0, 0, 0, 0.026, 0.0096, 0.023, 0.023], "Ni from the precursor alone, if its residues can form solids, and its carbon graphite, with no barrier": [0, 0, 0, 0.028, 0.025, 0.23, 1.1], "earlier_cycles_that_did_grow_where_the_last_doesn't,_if_ten_or_more": {"250 °C": 18, "275 °C": 37}, "C left in broken ligands by its first dose": [4.5, 4.2, 3.8, 3.1, 3.4, 3.9, 2.5], "at_275_°C_where_the_cycles_give_no_growth": {"left_on_each_nm2": {"Al*": 13, "Al(CH3)*": 7.8, "CCHCHCHC*": 1.7}, "most_limiting_step": "Ni(EtCp)2* → Ni(EtCp)* + (EtCp)*, in the dose and purge of Ni(EtCp)2. Its barrier on the bare face is 0.88 eV. Made ten times faster both ways, it raises the growth a few cycles later from 0.15 to 0.46, the most of 34 tried that pile up no residue. Over the last 20 of 200 more cycles the mean growth is 0.41 with that haste, and 0.15 without."}}, "optB88-vdW": {"outcomes": {"50 °C": "no growth of NiAl", "75 to 200 °C": "no growth of NiAl, with solid C favoured", "225 °C": "unlimited growth, off the film's composition, with solid C favoured", "250 °C": "unlimited growth, with solid C favoured", "275 to 300 °C": "unlimited growth, off the film's composition, with solid C favoured", "325 °C": "no growth of NiAl, with solid C favoured; the precursor by itself deposits more if its residues can form Ni3C (which is unstable to its elements at 300 °C, and so stands for an impure film)", "350 to 400 °C": "no growth of NiAl, with solid Al4C3 favoured; the precursor by itself deposits more if its residues can form Ni3C (which is unstable to its elements at 300 °C, and so stands for an impure film)", "425 °C": "the cycles deposit an excess of the co-reactant's metal, with solid C favoured; the precursor by itself deposits more if its residues can form Ni3C (which is unstable to its elements at 300 °C, and so stands for an impure film)", "450 to 475 °C": "unlimited growth, off the film's composition, with solid C favoured; the precursor by itself deposits more if its residues can form Ni3C (which is unstable to its elements at 300 °C, and so stands for an impure film)", "500 to 650 °C": "unlimited growth, off the film's composition; a dose converts or removes nearly all of the main solid within reach, so the amounts may depend on that assumed depth; the precursor by itself deposits more if its residues can form Ni3C (which is unstable to its elements at 300 °C, and so stands for an impure film)"}, "°C": [100, 150, 200, 250, 300, 350, 400], "Ni in a cycle": [0, 0, 0.02, 0.7, 0.49, 0.011, 0.033], "Al in a cycle": [0, 0, 0.032, 1.0, 0.77, 0.019, 0.97], "Ni from the precursor alone, with no sink for its carbon": [0, 0, 0.015, 0.49, 2.9, 1.2, 4.0], "the same if its residues can form solids": [0, 0, 0.015, 0.49, 3.0, 6.4, 38], "Ni from the precursor alone, if its residues can form solids, and its carbon graphite, with no barrier": [0, 0, 0.015, 0.49, 3.0, 7.4, 37], "still_changing_in_the_last_cycle": "200 °C", "C left in broken ligands by its first dose": [0.025, 0.15, 0.71, 1.3, 0.01, 0.053, 0.19], "at_200_°C_where_the_cycles_give_no_growth": {"left_on_each_nm2": {"Al(CH3)*": 6.4, "Ni(EtCp)*": 1.9, "Al*": 0.48, "CCHCHCC*": 0.4}, "most_limiting_step": "Ni(cyclo[C(CHCH3)CHCHCHCH])* → Ni* + cyclo[C(CHCH3)CHCHCHCH]*, in the dose and purge of Al(CH3)3. Its barrier on the bare face is 1.43 eV. Made ten times faster both ways, it raises the growth a few cycles later from 0.02 to 0.11, the most of 38 tried that pile up no residue. Over the last 20 of 200 more cycles the mean growth is 0.07 with that haste, and 0.019 without. It makes a bare adatom, which real growth may not need."}}, "RPBE": {"outcomes": {"50 to 150 °C": "no growth of NiAl", "175 to 325 °C": "no growth of NiAl, with solid C favoured", "350 to 375 °C": "no growth of NiAl, with solid C favoured; the co-reactant by itself, from the clean face, goes on depositing its own metal", "400 to 425 °C": "the cycles deposit an excess of the co-reactant's metal, with solid C favoured; the co-reactant by itself, from the clean face, goes on depositing its own metal", "450 to 650 °C": "the cycles deposit an excess of the co-reactant's metal; the co-reactant by itself, from the clean face, goes on depositing its own metal"}, "°C": [100, 150, 200, 250, 300, 350, 400], "Ni in a cycle": [0, 0, 0, 0, 0, 0, 0], "Al in a cycle": [0, 0, 0, 0.0055, 0, 0.3, 1.1], "Ni from the precursor alone, with no sink for its carbon": [0, 0, 0, 0, 0, 0, 0], "Ni from the precursor alone, if its residues can form solids, and its carbon graphite, with no barrier": [0, 0, 0, 0, 0, 0, 0], "atoms from Al(CH3)3 alone, in one dose after a long exposure of the clean face": [0, 0, 0, 0, 0.013, 0.29, 1.2], "still_changing_in_the_last_cycle": "325 °C", "C left in broken ligands by its first dose": [0, 0, 0, 0, 0, 0, 0], "at_375_°C_where_the_cycles_give_no_growth": {"left_on_each_nm2": {"Al*": 13, "Al(CH3)*": 4.1}}}, "rev-vdW-DF2, if every adsorbate crowds every other": {"50 °C": "no growth of NiAl", "75 to 300 °C": "no growth of NiAl, with solid C favoured", "325 to 450 °C": "no growth of NiAl, with solid C favoured; the precursor by itself deposits more if its residues can form Ni3C (which is unstable to its elements at 300 °C, and so stands for an impure film)", "475 to 650 °C": "no growth of NiAl; the precursor by itself deposits more if its residues can form Ni3C (which is unstable to its elements at 300 °C, and so stands for an impure film)"}}, "one_simulated_cycle": {"about": "Cycle 100 of rev-vdW-DF2's simulation at 225 °C, on each nm². Only the largest amounts are given.", "doses": [{"dose": "Ni(EtCp)2", "gases_given_off_less_taken_up": {"cyclo[C(CHCH3)CHCHCHCH](g)": 0.71, "H2(g)": 0.54, "Ni(EtCp)2(g)": -0.52}, "left_after_its_purge": {"Al*": 13, "Al(CH3)*": 6.8, "Ni(EtCp)*": 0.93, "C2*": 0.8, "CCHCHCC*": 0.19, "C*": 0.1}, "change_in_solids": {"Ni2Al3(s)": 0.14, "NiAl3(s)": -0.11}}, {"dose": "Al(CH3)3", "gases_given_off_less_taken_up": {"H2(g)": 5.2, "Al(CH3)3(g)": -1.9, "AlH(CH3)2(g)": 0.27, "cyclo[C(CHCH3)CHCHCHCH](g)": 0.24, "C2H2(g)": 0.013}, "left_after_its_purge": {"Al*": 13, "Al(CH3)*": 8.4, "C2*": 2.0, "Ni(EtCp)*": 0.71, "CCHCHCC*": 0.27, "CCCHCHCC*": 0.21}, "change_in_solids": {"Ni2Al3(s)": 0.22, "NiAl3(s)": -0.21}}, {"dose": "H2", "gases_given_off_less_taken_up": {"H2(g)": -3.3, "C2H4(g)": 1.0, "AlH(CH3)2(g)": 0.71, "cyclo[C(CHCH3)CHCHCHCH](g)": 0.31, "CH4(g)": 0.14, "C2H6(g)": 0.021, "Al(CH3)3(g)": 0.015}, "left_after_its_purge": {"Al*": 13, "Al(CH3)*": 6.9, "C2*": 0.79, "Ni(EtCp)*": 0.62, "CCHCHCC*": 0.24, "cyclo[C(CC)CCHCHCH]*": 0.098}, "change_in_solids": {"NiAl3(s)": 0.44, "Ni2Al3(s)": -0.17}}]}, "simulated_window_up_to_400_°C": {"rev-vdW-DF2": "none", "r²SCAN+rVV10": "none", "optB88-vdW": "none", "RPBE": "none", "agreement": "No functional has one.", "rev-vdW-DF2, if every adsorbate crowds every other": "none", "self-limited growth, without the window's other conditions": {"rev-vdW-DF2": "none", "r²SCAN+rVV10": "300 °C", "optB88-vdW": "none", "RPBE": "none"}}}